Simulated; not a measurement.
{"material": "amorphous Si₃N₄", "defect": "Hf in place of Si", "method": "These results are calculated by density functional theory, in the hybrid HSE06 unless a key names another functional. The film is modelled by 6 periodic cells, with no surface, which were chosen from 32 for a low energy, a wide gap and few dangling bonds. First learned NEP potentials quenched them from the melt at about 20 K/ps and a chosen density, with springs against gas molecules, and the learned PET-MAD-S 1.6 annealed those. r²SCAN then aged each by keeping whichever of over 100 local disturbances lowered it, and r²SCAN+rVV10 relaxed it to zero stress. Plain r²SCAN then relaxed its atoms once more. Each site is a random Si atom of a cell. The film only relaxes about the defect, and isn't melted or annealed with it, so an impurity that was there during growth may be bonded otherwise. Our plane-wave PAW DFT code relaxed each charge at fixed volume and spin, first in r²SCAN (500 eV) from distorted starts and from the neighbouring charges' structures, and then in HSE06 (450 eV) from the best of those, at Γ. Spin–orbit coupling and zero-point motion are left out. Charged cells have Kumagai and Oba's correction, and vertical levels that of Gake et al., both in our own code, with the film's dielectric constants from perturbation theory in r²SCAN, at Γ in one to three of its cells.", "known_error": "In our tests, mostly on vacancies, H and main-group guests in oxides and nitrides, a site's thermodynamic level in HSE06 moved by 0.05 eV in VASP at the same structures (root mean square), by 0.2 in a cell four times as large, and by 0.2 with 60% more starts, which moved a mean of six sites by 0.1. Most hardly moved, and a few by 1 eV or more. Those starts moved HSE06's vertical levels by 0.4 eV, and formation energies in both HSE06 and r²SCAN by 0.2, apart from two sites in Si₃N₄. Where we compared them, HSE06's gaps of such cells lay from about 1.5 eV under measured ones (SiO₂ and AlN) to about 1 over (Nb₂O₅), so whether a level near an edge is in a real film's gap isn't settled.", "check_against_measurements": "We found no measured level of an identified defect in an amorphous nitride. In HSE06, eleven vertical levels in amorphous oxides were 0.9 eV from measured absorption, photoemission and detrapping energies (root mean square), which misses our bar of 0.6, though an absorption also has the attraction that these leave out. The error in a change was 1.2 eV, against 2.1 for predicting none. HSE06's thermodynamic levels in two silicate glasses failed against redox potentials in melts: under 80% of pairs were in order, and changes were worse than predicting none. A melt compensates each charge and these cells don't, and the errors follow the defect's charge, by about 1 eV for each unit.", "definitions": "A level is the Fermi level at which two relaxed charges are equal in energy, whatever barrier lies between them. A vertical level keeps the atoms of its first charge, and has no attraction between electron and hole. Each method's edges are its own highest filled and lowest empty levels of the same cell with nothing added. They can be tail states, and they and the film's own traps can lie on the miscoordinated atoms that a fast quench leaves. U is the level at which a charge gains an electron less that at which it loses one. It is given only at sites where every carrier is on or beside the defect, and the spin on the Hf changes in both steps with no bond between anions made or broken, so its mean needn't be the difference of the mean levels. A carrier counts as spread if under about half of it lies in a sphere of 15 atoms' volume. So small a cell can't hold a shallow, hydrogen-like state. A state with no unpaired electron is spin-restricted. Each method has its own state of each charge, which is the lowest that it found, except that one with a spread carrier has to be 0.7 eV lower to count, and one with a carrier trapped elsewhere 0.5 eV. Charges that weren't tried can be lower, as the film itself can trap further carriers. A bond is any contact within 0.45 Å of the covalent radii's sum that no third atom bridges at over 80°. Formation energies have the Fermi level at the method's own valence edge, and exchange atoms with hcp Hf and Si. They leave out what the glass itself gained, where undoing the defect shows a gain. If the Hf held all the change, its formal valence would be the charge plus 4. An atom's spin or share is that in its Voronoi cell.", "charges_tried": ["+1", "0", "−1"], "site": "2 of 6", "place_angstrom": [9.09, 7.19, 4.14], "bonds_of_the_Si_that_was_there_in_r2scan": "N at 1.73, N at 1.73, N at 1.81, N at 1.88 Å", "the_host_cells_atoms_by_number_of_bonds_in_r2scan": {"N": {"2": 1, "3": 60, "4": 3}, "Si": {"4": 46, "5": 2}}, "structure_before_relaxing_made_from_the_r2scan_host": {"lattice_angstrom": [[10.619, -0.158, -0.106], [-0.158, 10.69, -0.141], [-0.106, -0.141, 10.479]], "positions_angstrom": {"N1": [0.55, 4.46, 7.62], "N2": [4.6, 6.64, 1.6], "N3": [0.06, 0.04, 9.48], "N4": [8.17, 7.61, 5.54], "N5": [5.01, 1.41, 7.91], "N6": [9.99, 6.92, 7.73], "N7": [3.79, 0.19, 2.84], "N8": [1.54, 6.43, 2.78], "N9": [5.34, 2.45, 2.53], "N10": [9.63, 4.79, 9.61], "N11": [8.57, 9.39, 0.23], "N12": [2.85, 2.61, 3.83], "N13": [8.96, 4.4, 1.33], "N14": [6.06, 8.9, 1.23], "N15": [9.39, 5.34, 3.94], "N16": [0.97, 1.73, 7.36], "N17": [8.9, 1.53, 7.37], "N18": [7.3, 2.91, 9.3], "N19": [1.65, 4.62, 5.12], "N20": [2.07, 8.1, 8.61], "N21": [0.48, 9.07, 1.73], "N22": [0.34, 3.34, 2.8], "N23": [2.88, 5.61, 7.9], "N24": [4.03, 3.67, 6.18], "N25": [1.42, 6.94, 6.08], "N26": [4.28, 9.87, 5.14], "N27": [3.47, 9.45, 0.34], "N28": [5.15, 1.53, 4.97], "N29": [1.36, 10.52, 4.1], "N30": [-0.05, 8.21, 4.43], "N31": [8.09, 2.64, 3.16], "N32": [10.11, 2.69, 4.92], "N33": [9.4, 1.93, 0.3], "N34": [3.03, 3.09, 8.62], "N35": [6.72, 2.96, 6.47], "N36": [8.3, 8.12, 2.8], "N37": [1.63, 1.11, 1.49], "N38": [6.93, 7.29, 7.66], "N39": [3.98, 5.3, 3.74], "N40": [2.85, 8.22, 4.15], "N41": [4.43, 7.19, 9.51], "N42": [4.89, 9.41, 8.45], "N43": [5.58, 4.73, 8.1], "N44": [5.77, 7.71, 4.06], "N45": [2.2, 6.57, 0.4], "N46": [4.1, 1.62, 0.25], "N47": [9.72, 0.06, 5.54], "N48": [6.36, 5.55, 5.37], "N49": [7.35, 0.08, 9.34], "N50": [6.81, -0.2, 6.52], "N51": [6.74, 5.3, 2.7], "N52": [0.83, 9.57, 6.78], "N53": [9.88, 0.44, 2.74], "N54": [7.0, 0.95, 1.13], "N55": [2.98, 3.95, 1.55], "N56": [4.83, 7.48, 6.45], "N57": [7.17, 5.92, -0.07], "N58": [9.87, 6.99, 0.83], "N59": [8.34, 4.55, 7.32], "N60": [5.41, 4.22, 0.36], "N61": [8.78, 9.35, 7.65], "N62": [2.68, 0.18, 8.81], "N63": [6.59, 10.54, 3.47], "N64": [0.72, 2.88, 10.04], "Si65": [0.19, 9.79, 5.16], "Si66": [4.62, 8.1, 0.63], "Si67": [0.58, 10.62, 2.52], "Si68": [3.36, 0.32, 1.18], "Si69": [1.91, 2.86, 2.38], "Si70": [5.16, 2.37, 6.41], "Si71": [6.01, 0.01, 8.06], "Si72": [3.22, 4.07, 4.69], "Si73": [8.54, 7.73, 7.23], "Si74": [5.89, 0.03, 5.09], "Si75": [6.84, 1.52, 2.72], "Si76": [4.31, 8.19, 5.04], "Si77": [7.69, 1.59, 10.31], "Si78": [8.51, -0.06, 6.72], "Si79": [5.98, 5.63, 1.19], "Si80": [5.6, 5.83, 3.87], "Si81": [3.21, 9.35, 9.07], "Si82": [0.13, 4.29, 4.31], "Si83": [1.45, 7.29, 4.33], "Si84": [6.7, 8.83, 2.92], "Si85": [3.69, 1.57, 9.02], "Si86": [9.71, 1.98, 3.33], "Si87": [8.93, 9.93, 9.21], "Si88": [9.95, 3.58, 0.15], "Si89": [8.23, 4.39, 2.87], "Si90": [1.65, 5.39, 6.66], "Si91": [4.47, 3.08, 1.15], "Si92": [3.94, 4.32, 7.79], "Si93": [1.3, 3.11, 8.44], "Si94": [10.22, 1.64, 6.21], "Si95": [6.99, 10.07, 0.37], "Si96": [4.25, 1.71, 3.57], "Si97": [9.39, 8.5, 1.46], "Si98": [3.05, 5.73, 2.02], "Si99": [6.51, 7.19, 5.89], "Si100": [0.37, 1.46, 0.15], "Si101": [1.14, 0.17, 8.07], "Si102": [8.85, 5.76, 0.32], "Si103": [7.93, 2.86, 7.65], "Si104": [2.77, 6.66, 9.3], "Si105": [0.94, 7.31, 1.36], "Si106": [5.31, 7.75, 8.09], "Si107": [6.71, 4.64, 6.7], "Si108": [2.96, 9.94, 4.0], "Si109": [6.38, 4.36, 9.57], "Si110": [0.9, 7.96, 7.35], "Si111": [9.78, 5.19, 8.0], "Hf112": [9.09, 7.19, 4.14]}}, "gap_in_hse06_ev": 4.48, "gap_in_r2scan_ev": 3.59, "levels": [{"charges": "+1/0", "above_valence_edge_in_hse06_ev": -0.1, "below_conduction_edge_in_hse06_ev": 4.58, "above_valence_edge_in_r2scan_ev": -0.15, "notes_on_hse06": ["Here it lies below the valence edge, so charge +1 is at best metastable.", "Here the spin changes on the atoms beside the Hf, and hardly on the Hf itself."]}, {"charges": "0/−1", "above_valence_edge_in_hse06_ev": 3.56, "below_conduction_edge_in_hse06_ev": 0.92, "above_valence_edge_in_r2scan_ev": 2.87, "notes_on_hse06": ["Here a carrier lies mainly on the film's atoms beyond the defect's first neighbours at charge −1, in a trap that the film has anyway or that the defect made."]}], "vertical_levels": [{"from_charge": "+1", "to_charge": "0", "above_valence_edge_in_hse06_ev": 0.85, "below_conduction_edge_in_hse06_ev": 3.63}], "states_in_hse06": [{"charge": "+1", "unpaired_electrons": 1, "carriers": "on or beside the defect", "formation_energy_in_r2scan_ev": -1.44, "correction_included_in_hse06_ev": 0.47, "bonds_of_the_added_Hf": "N at 1.99, N at 2.04, N at 2.08, N at 2.15, N at 2.81 Å", "atoms_with_most_spin": [{"atom": "N30", "spin": 0.62, "from_the_added_atom_angstrom": 2.1, "bonds": "Si at 1.78, Si at 1.80, Hf at 2.15 Å"}, {"atom": "N25", "spin": 0.2, "from_the_added_atom_angstrom": 3.6, "bonds": "Si at 1.71, Si at 1.74, Si at 1.79 Å"}], "other_minima": [{"uncorrected_energy_over_this_in_hse06_ev": -0.44, "unpaired_electrons": 1, "carriers": "some trapped elsewhere in the film"}], "unpaired_electrons_tried_in_either_method": [1], "starts": {"HSE06": 3, "r²SCAN": 8}, "largest_force_ev_per_angstrom": 0.014, "relaxed_positions_of_atoms_that_moved_over_0.15_angstrom": {"N4": [8.13, 7.78, 5.7], "N15": [9.43, 4.98, 3.95], "N25": [1.27, 6.94, 6.05], "N32": [10.22, 2.52, 4.88], "N36": [8.2, 8.36, 2.67], "N58": [9.82, 6.96, 1.0], "Si82": [0.19, 4.11, 4.28], "Si89": [8.27, 4.22, 2.87], "Si99": [6.52, 7.23, 6.03], "Hf112": [8.8, 6.95, 4.02]}}, {"charge": "0", "unpaired_electrons": 0, "lowest_of_the_charges_tried_at_fermi_levels": "below 3.56 eV", "formation_energy_in_r2scan_ev": -1.59, "bonds_of_the_added_Hf": "N at 2.00, N at 2.00, N at 2.05, N at 2.10 Å", "unpaired_electrons_tried_in_either_method": [0], "starts": {"HSE06": 1, "r²SCAN": 7}, "largest_force_ev_per_angstrom": 0.023, "relaxed_positions_of_atoms_that_moved_over_0.15_angstrom": {"N4": [8.09, 7.78, 5.67], "N15": [9.42, 4.99, 3.96], "N32": [10.19, 2.52, 4.88], "N36": [8.19, 8.35, 2.65], "N58": [9.82, 6.97, 1.02], "Si82": [0.18, 4.12, 4.3], "Si89": [8.26, 4.24, 2.88], "Hf112": [8.96, 7.04, 4.03]}}, {"charge": "−1", "unpaired_electrons": 1, "carriers": "some trapped elsewhere in the film", "lowest_of_the_charges_tried_at_fermi_levels": "above 3.56 eV", "formation_energy_in_r2scan_ev": 1.28, "correction_included_in_hse06_ev": -0.05, "bonds_of_the_added_Hf": "N at 1.99, N at 2.00, N at 2.04, N at 2.11 Å", "atoms_with_most_spin": [{"atom": "Si95", "spin": 0.53, "from_the_added_atom_angstrom": 5.2, "bonds": "N at 1.76, N at 1.76, N at 1.78, N at 2.13 Å"}], "other_minima": [{"uncorrected_energy_over_this_in_hse06_ev": 0.67, "unpaired_electrons": 1, "carriers": "on or beside the defect"}], "unpaired_electrons_tried_in_either_method": [1], "starts": {"HSE06": 3, "r²SCAN": 9}, "largest_force_ev_per_angstrom": 0.04, "relaxed_positions_of_atoms_that_moved_over_0.15_angstrom": {"N4": [8.11, 7.73, 5.65], "N14": [5.96, 8.84, 1.36], "N15": [9.42, 4.97, 3.95], "N31": [8.09, 2.5, 3.1], "N32": [10.21, 2.51, 4.84], "N36": [8.23, 8.37, 2.68], "N49": [7.44, 0.22, 9.16], "N58": [9.81, 6.98, 1.03], "Si82": [0.18, 4.12, 4.28], "Si89": [8.25, 4.23, 2.86], "Si95": [6.8, 9.9, 0.23], "Hf112": [9.0, 7.04, 4.01]}}]}